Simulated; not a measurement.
{"formula": "UH2Br", "space_group": "R-3m", "property": "refractive index and optical absorption", "method": {"name": "r²SCAN+rVV10 by independent particles, moved to HSE06's gap, without excitons, local fields, phonons or spin–orbit coupling", "program": "dft", "known_error": "We have no test on magnets, and in our tests on 54 other crystals with direct gaps over 1.2 eV, it missed the refractive index measured below the gap by 3% on average."}, "notes": ["Spin–orbit coupling, which is left out, splits a partly filled f shell, and may change the gap and this spectrum markedly.", "The onsets share the error of HSE06's gap. We have no test on such magnets, and in our tests on four magnetic dioxides of actinides HSE06 missed the measured gap by 0.3 eV on average.", "Coordinates of k are in the reciprocal axes of the conventional cell.", "The remaining notes are on the crystal's structure and ground state.", "A partly filled 5f shell has several states in r²SCAN, and a calculation can end in one that is up to 0.1 eV per atom above the lowest, with another gap and another ranking of the magnetic orders.", "The ground state's moments on uranium are the spins alone, without the orbital moments that spin–orbit coupling brings. The real moments on uranium, and their order, may be quite different, or they may vanish.", "r²SCAN puts the filled 5f levels of uranium too high and the empty ones too low, so the real gap may be much wider than r²SCAN's.", "r²SCAN+rVV10 can choose the wrong magnetic order, or give one to a crystal that really has none."], "caution": "Some of these results are doubtful; see the notes after them.", "values": {"refractive_index_at_long_wavelengths": 2.68, "electronic_permittivity": 7.21, "refractive_index_at_589_nm": 2.1, "refractive_index_at_589_nm_by_polarisation": {"across c": 1.71, "along c": 2.9}, "birefringence_at_long_wavelengths": 0.397, "birefringence_at_589_nm": 1.191, "abbe_number": null, "onset_of_direct_absorption_at_1_per_μm_eV": 1.67, "onset_above_band_gap_eV": 0.0, "onset_of_direct_absorption_at_10_per_μm_eV": 1.7, "direct_absorption_at_589_nm_per_μm": 40, "efficiency_of_an_ideal_solar_cell_0.5_μm_thick_by_direct_absorption_percent": 29.5}, "structure": {"cell": {"a": 3.862, "c": 31.249}, "sites": [["U", "6c", 0, 0, 0.1148], ["H", "6c", 0, 0, 0.1879], ["H", "6c", 0, 0, 0.4533], ["Br", "6c", 0, 0, 0.2833]], "relaxed_in": "r²SCAN+rVV10", "starting_structure": "a calculated one from the Open Quantum Materials Database"}, "ground_state": {"method": "r²SCAN+rVV10", "program": "dft", "energy_above_hull_meV_per_atom": 6, "magnetic_order": "antiferromagnetic", "kind_of_order_is_decided_in_this_method": false}, "notes_on_the_results": {"notes": ["Every transition is moved up by 1.09 eV, which makes the least direct gap 1.67 eV, as in HSE06. That is also its band gap.", "The transition across r²SCAN+rVV10's least direct gap, at the zone-boundary point k = (0, 0.5, 1), is weak: its Kane energy 2|p|²/m is 0.18 eV, as a mean over polarisations (0.28 across c and 0.00 along c). No transition at that point up to 3.0 eV higher has a mean Kane energy of 1 eV. But absorption is strong just above that gap, so the transition across the least direct gap doesn't describe the edge.", "Some polarisation reaches 1 per μm at 1.67 eV, and at 1.96 eV all of them do, a spread of 0.28 eV. By axis, it is first reached at 1.67 eV across c and 1.96 eV along c.", "Up to 9 eV, the mean ε₂, smoothed by 0.1 eV, has peaks of 10 at 1.9 eV, 3.9 at 3.0 eV, 0.92 at 4.3 eV and 6.4 at 7.1 eV.", "Light of 589 nm lies above the direct gap, so the index there is the real part of a complex one, which we haven't tested and which can change fast with the wavelength. The mean index doesn't rise from 656 nm to 486, where it is 3.37 and 2.19, so it has no Abbe number.", "The mean indices, the absorption, its onsets and the efficiency are from n and k averaged over the three principal polarisations, whose permittivities are the eigenvalues of the complex tensor. The electronic permittivity is the mean of those eigenvalues in the static limit, and so needn't be the mean index squared. At 589 nm the three polarisations have indices of 1.71, 1.71 and 2.90, and coefficients 4πk/λ of 57, 57 and 4.2 per μm. Where the polarisations differ much, a real film or powder can be far from their mean, depending on its grains' size and orientation. Strong transitions at lower photon energies push at least one polarisation's ε₁ near or below zero there. Local fields and those transitions' lifetimes would move and weaken that resonance, so the values at this wavelength are only rough.", "Sunlight (AM1.5G) offers 23.2 mA/cm² above the band gap of 1.67 eV, of which a film 500 nm thick on a mirror, with no reflection at its front, absorbs 23.3. With only the radiative loss of a perfect absorber with that gap, a film's efficiency would be 29.5%. That is as uncertain as the absorption near the edge.", "The shift exceeds the gap that it corrects, so the strength of the absorption near the edge is uncertain. Where that absorption is strong, the index is uncertain too, even at long wavelengths. In a magnet one shift for all transitions is crude, and those within an ion's own shell, which colour many such crystals, are missing. Local fields would lower the index and the absorption most for light polarised perpendicular to its layers. In our tests on four layered semiconductors, that index less the one within the layers was 0.2 to 0.6 too high, so a large birefringence may be half the real one, and a small one many times too small or of the wrong sign. With uranium, spin–orbit coupling could lower the edge by anything from almost nothing to about 1.2 eV, and no value from this spectrum is corrected for that. If p, d or f levels of uranium form a band edge, spin–orbit coupling mixes them, which can brighten a weak or forbidden transition, though not one that parity forbids, and can shrink the spread between polarisations. r²SCAN+rVV10 misplaces the f levels of uranium, so the transitions from or to them are unreliable."]}, "run_times": {"this_property": ["HSE06 single point with band energies, 2 runs (8 atoms, 64 k-points, bands at 3 k-points, spin-polarised): 2.3 to 3.1 min each on 16 vCPUs (Intel Xeon).", "PBEsol+U single point, 2 runs (8 atoms, 25 k-points, spin-polarised): 11 to 20 s each on 4 vCPUs (Intel Xeon).", "PBEsol+U search for the lowest filling of the orbitals (8 atoms, 25 k-points, spin-polarised, light settings): 36 s on 4 vCPUs (Intel Xeon).", "r²SCAN+rVV10 single point with independent-particle optics, 2 runs (8 atoms, 432 k-points, spin-polarised): 2.4 min (1 k-point for the optics, 36 empty bands) and 15 min (52 empty bands, k·p interpolation between the k-points) on 4 vCPUs (Intel Xeon).", "Together these used 2.7 vCPU-hours."]}}